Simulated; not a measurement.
{"formula": "MgSiS3", "space_group": "P2_1/m", "property": "electric field gradients and quadrupole couplings", "method": {"name": "r²SCAN+rVV10", "program": "dft", "known_error": "In our tests on 74 crystals, 83 quadrupole couplings of various elements lay typically 10% from the measured ones, and within 25% four times in five, though small ones can be far off."}, "notes": ["The gradients are for atoms at rest. Vzz is the tensor's principal value of largest size. A coupling is the size of eQVzz/h, for the isotope's tabulated quadrupole moment Q (Stone, IAEA, INDC(NDS)-0833, 2021). A site's number counts its element's sites in the structure's order.", "The remaining notes are on the crystal's structure and ground state.", "The gap in r²SCAN+rVV10 is typically 20 to 30% too narrow, by our tests."], "caution": "Some of these results are doubtful; see the notes after them.", "structure": {"cell": {"a": 5.985, "b": 3.513, "c": 10.283, "beta": 96.76}, "sites": [["Mg", "2e", 0.0999, 0.25, 0.1653], ["Si", "2e", 0.3228, 0.25, 0.7377], ["S", "2e", 0.1961, 0.25, 0.9208], ["S", "2e", 0.6623, 0.25, 0.7193], ["S", "2e", 0.8382, 0.25, 0.3661]], "relaxed_in": "r²SCAN+rVV10", "starting_structure": "a calculated one from the Alexandria database"}, "values": {"sites": {"Mg": {"Vzz_1e21_V_per_m2": 1.9, "asymmetry": 0.19, "Vzz_axis": "towards a neighbouring S", "isotope": "25Mg", "quadrupole_coupling_size_MHz": 9.13, "highest_NQR_line_MHz": 2.72}, "Si": {"Vzz_1e21_V_per_m2": -3.16, "asymmetry": 0.12}, "S1": {"Vzz_1e21_V_per_m2": 11.4, "asymmetry": 0.34, "isotope": "33S", "quadrupole_coupling_size_MHz": 19.1, "highest_NQR_line_MHz": 9.73}, "S2": {"Vzz_1e21_V_per_m2": 12.3, "asymmetry": 0.07, "isotope": "33S", "quadrupole_coupling_size_MHz": 20.7, "highest_NQR_line_MHz": 10.3}, "S3": {"Vzz_1e21_V_per_m2": -13.2, "asymmetry": 0.89, "isotope": "33S", "quadrupole_coupling_size_MHz": 22.1, "highest_NQR_line_MHz": 12.4}}}, "ground_state": {"method": "r²SCAN+rVV10", "program": "dft", "energy_above_hull_meV_per_atom": 106, "magnetic_order": "none"}, "notes_on_the_results": {"notes": ["Where the asymmetry is near 1, Vzz's sign and axis say little."]}, "run_times": {"this_property": ["r²SCAN+rVV10 single point with electric field gradients (10 atoms, 180 k-points): 21 s on 4 vCPUs (AMD EPYC)."]}}